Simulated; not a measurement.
{"film": "amorphous Ga–Zn oxide (Ga:Zn = 2:1)", "defect": "an oxygen vacancy", "method": "Plane-wave PAW DFT in VASP 6.6.1, with the potentials In_d, Ga_d_GW, Zn, O and H, at 450 eV, in a periodic amorphous cell of about 72 metal atoms, made self-consistent at the one k-point (¼, ¼, ¼). Each run begins with a rough one in PBEsol, which in a charged cell gives a BRMIX warning, as it starts from neutral atoms. Every run is a single point at a structure that r²SCAN relaxed in our DFT code, in a cell that a learned potential had quenched. A defect's structure is a minimum from a search about one site. It needn't be the lowest there, nor its charge the stable one. The cell has one defect for about 100 O, and a uniform background cancels any charge. Its O are matched to the perfect film's by the least movement, which also names any vacant site, and a distance from the defect is from the nearest of that site and its H. r²SCAN and LAK are meta-GGAs, and HSE06 is a screened hybrid. A shift is a core electron's binding energy, as XPS sees it, less its element's mean in the perfect cell. An initial-state shift has no hole, and is that of the depth of r²SCAN's 1s level, for the metals too. A shift with the hole comes from the cost in total energy of taking an electron from one atom's O 1s, In 3d, Ga 2p or Zn 2p shell and out of the cell, while the valence electrons relax, without spin, and the atoms and the other core electrons are held. That cost less the 1s level's depth is set against its mean over eight O, or two atoms of that metal, drawn at random from the perfect cell, and the difference is added to the initial-state shift. A defect's cell is aligned with the perfect one on the levels of the half of the atoms that lie furthest from the defect. The atoms described are any hydroxyl's O, the nearest metal to any H on metal and, where electrons are trapped, the nearby metal or pair of metals whose spheres gain most s electrons in r²SCAN. Beside an H, those must also match the metals that hold the electrons in our DFT code. If that leaves no O or no metal, the most changed one is added, which is that within 4 Å whose 1s level the defect moves most, up or down. In, Ga and Zn count as bonded to O within 2.65, 2.35 and 2.5 Å, and to H within 2.45, 2.2 and 2.25, and H to O within 1.3.", "film's_making": "The film is modelled by 8 cubic, periodic and stoichiometric cells of 168 atoms, with no surface and no hydrogen of their own. A learned potential cooled each from a melt, at 10 K/ps from 1,900 to 700 K, at no pressure. r²SCAN relaxed the cells to zero pressure, though a cube keeps a shear stress of about 1 GPa, and aged them: it put a vacancy (neutral, and +2) or a proton at each O, or a hydride beside each metal atom, relaxed, undid that and relaxed again, and kept any form that was over 0.04 eV lower with no O–O or metal–metal bond. A wider search can still find lower ones. A sputtered or ALD film isn't made so, and its structure may differ.", "known_errors": "An initial-state shift can have the wrong sign beside a defect: in our first 450 or so defects, r²SCAN's hole added 0.4 to 1.0 eV at a hydroxyl, and took 0.3 to 1.0 eV from a metal with trapped electrons, 0.2 ± 0.1 from a hydride's metal and 0.1 ± 0.2 from an O beside a vacancy. Beside a charged defect that was alone, with no free carriers, the shifts would be roughly 0.2 eV higher for each positive charge and lower for each negative one, which can be 100% of them, and that isn't added. The few drawn atoms leave the zero of the shifts with a hole unsure by about 0.04 eV, or 8% of a shift of 0.5 eV. In five defects' cells, a cutoff of 600 eV or four k-points moved r²SCAN's shifts by at most 0.01 eV, or 2% of their mean size. Between gases, such shifts were within about 5% of those of PySCF with all electrons, though each metal had only two or three gases. No larger cell was tried, and no second code has repeated a film.", "lab_check": "Against hydroxyls' measured O 1s shifts in eight crystalline hydroxides and oxyhydroxides, r²SCAN's were 14% (0.16 eV) off on average, mostly too small, which passes our bar of 25%. LAK's and HSE06's were 12% off. In amorphous InGaZnO₄, ZnGa₂O₄ and ZnAl₂O₄, seven separations of O 1s from a metal's line, less the same in that metal's own oxide, were 92% (0.23 eV) off in r²SCAN, which misses that bar, though the sources themselves scatter by 0.1 to 0.3 eV. The shifts of metal–metal bonds in GaSe and InSe had the right sign and were 33% too small, but are too few for a test. No shift at a vacancy or a hydride was checked.", "series": "XPS shifts: oxygen vacancies in amorphous Ga–Zn oxide (Ga:Zn = 2:1)", "cell": {"name": "cell 2, site 126", "atoms_with_no_defect": "Ga48 Zn24 O96", "side_Å": 12.77, "film's_density_g/cm³": 5.08}, "charge": "+2", "metals_about_the_vacant_site_in_the_perfect_film": "Ga2Zn2", "atoms_within_4_Å_of_the_defect_or_described_below,_by_their_numbers_in_this_cell,_xyz_in_Å": "the vacant site: 0.00 0.00 0.00; O 101: -0.14 0.01 -1.74; Ga 8: -0.64 -1.54 -0.76; Zn 54: 1.48 -0.11 1.71; O 127: 2.38 -0.31 0.07; Zn 63: 1.95 0.24 -1.66; Ga 24: -1.01 2.22 1.00; O 144: -1.92 -1.70 0.63; O 131: 0.63 -2.69 -0.10; O 136: 0.46 1.86 2.08; O 83: -0.57 2.75 -0.68; O 121: 0.47 -1.47 2.58; Zn 53: -0.04 1.88 -2.37; O 122: -2.56 1.19 1.10; Ga 20: -2.88 -0.51 1.68; O 119: -1.57 -2.28 -2.16; Ga 43: 0.39 -3.09 1.66; Zn 48: -1.21 -0.66 -3.36; O 82: 2.01 2.17 -2.13; O 106: 2.99 1.08 2.25", "about_this_form": ["The film doesn't go back once this defect is undone, so its changes include a lasting rearrangement."], "atoms": [{"line": "O 1s of atom 101", "is": "the most changed O within 4 Å", "neighbours_(and_how_many_O_each_metal_has)": "Ga at 1.90 Å (4 O), Zn at 1.98 Å (4 O), Zn at 2.05 Å (4 O), Zn at 2.10 Å (4 O)", "from_the_defect_Å": 1.75, "in_the_perfect_film": "Zn at 1.81 Å (4 O), Zn at 1.84 Å (4 O), Zn at 1.91 Å (5 O)", "moved_from_there_Å": 1.4, "initial-state_shift_in_r²SCAN_eV": 0.6, "of_which_the_change_from_the_perfect_film_eV": 1.83, "shift_with_the_hole_eV": {"r²SCAN": 0.35, "LAK": 0.34, "HSE06": 0.39}}, {"line": "Zn 2p of atom 48", "is": "the most changed metal within 4 Å", "neighbours": "O at 1.89, 1.91, 2.05 and 2.05 Å; nearest metal Ga at 2.80 Å", "from_the_defect_Å": 3.63, "in_the_perfect_film": "O at 1.84, 1.93, 1.97 and 2.05 Å; nearest metal Ga at 2.90 Å", "moved_from_there_Å": 0.1, "initial-state_shift_in_r²SCAN_eV": 0.69, "of_which_the_change_from_the_perfect_film_eV": 1.12, "shift_with_the_hole_eV": {"r²SCAN": 0.59, "LAK": 0.55, "HSE06": 0.65}}], "other_atoms_within_4_Å": {"columns": "the atom (and its neighbours), its distance from the defect in Å, its initial-state shift in r²SCAN, and the change in that from the perfect film, in eV", "rows": ["Ga 8 (4 O) 1.84 0.52 0.50", "Zn 54 (4 O) 2.27 0.63 0.25", "O 127 (Zn3, was GaZn3) 2.40 -0.89 -0.27", "Zn 63 (4 O, was 5 O) 2.57 -0.06 0.37", "Ga 24 (4 O) 2.64 0.39 0.56", "O 144 (Ga3) 2.65 0.77 0.33", "O 131 (Ga2Zn) 2.76 0.18 0.11", "O 136 (Ga2Zn2, was Ga2Zn) 2.82 1.29 1.13", "O 83 (Ga2Zn2, was Ga2Zn) 2.89 0.31 0.89", "O 121 (Ga2Zn) 3.00 0.67 0.19", "Zn 53 (4 O) 3.03 0.94 0.95", "O 122 (Ga3) 3.03 0.64 0.22", "Ga 20 (4 O) 3.38 0.39 0.14", "O 119 (Ga3Zn) 3.51 0.06 -0.01", "Ga 43 (4 O) 3.53 0.08 -0.05", "O 82 (GaZn3) 3.64 0.15 0.43", "O 106 (Ga2Zn2) 3.89 0.18 0.02"]}, "initial-state_shifts_in_r²SCAN_of_the_cell's_95_O": {"mean_change_from_the_perfect_film_of_the_11_within_4_Å_eV": 0.44, "greatest_eV": {"here": 1.29, "at_the_same_sites_in_the_perfect_film": 0.93}, "number_over_+0.8_eV": {"here": 5, "at_the_same_sites_in_the_perfect_film": 3}}, "rough_addition_to_the_shifts_beside_the_defect_if_it_were_alone,_with_no_background_or_free_carriers,_as_a_point_charge_in_the_film's_calculated_static_permittivity_eV": 0.5, "mean_seconds_for_one_hole_on_16_vCPUs,_with_the_last_two_starting_from_r²SCAN's_orbitals": {"the start in PBEsol": 251, "r²SCAN": 305, "LAK": 351, "HSE06": 2685}, "run_times": ["r²SCAN ground state, with core levels and field gradients, in VASP, 2 runs (167 to 168 atoms): 451 to 714 s each on 16 vCPUs (AMD EPYC, Intel Xeon).", "single points with a core hole in r²SCAN, then LAK, then HSE06, in VASP, 2 runs (167 atoms): 2,884 to 4,302 s each on 16 vCPUs (AMD EPYC).", "LAK ground state, with core levels and field gradients, in VASP (167 atoms): 537 s on 16 vCPUs (AMD EPYC).", "HSE06 ground state, with core levels and field gradients, in VASP (167 atoms): 3,032 s on 16 vCPUs (AMD EPYC)."]}